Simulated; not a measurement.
{"formula": "ZrAu6Zn", "space_group": "C2/m", "property": "Bader charges", "method": {"name": "r²SCAN, with Bader's analysis of the density", "program": "our DFT code", "known_error": "In our tests on over 100 crystals, our DFT code's and VASP's mean charges of an element differed by 0.01 e in the median, and by about 0.3 e at most, in perchlorates, where our DFT code's match a calculation with all the electrons."}, "notes": ["Sites are numbered by element in the order of the structure's list, and are given only where an element's atoms differ by 0.05 e or more.", "A Bader charge is not an oxidation state: in a salt it's usually smaller, and in an alloy it also counts how the atoms share the space.", "Our own script averages the atoms' charges, and gives any maximum of the density on a bond between two like atoms of a non-metal or metalloid to those atoms.", "Electrons between the atoms, as in an electride, count as an atom's unless the density has a maximum there.", "The values leave out spin–orbit coupling."], "values": {"mean_charges_e": {"Zr": 1.88, "Au": -0.42, "Zn": 0.66}, "charges_of_unlike_sites_e": {"Au1": -0.34, "Au2": -0.51, "Au3": -0.43}, "mean_basin_volumes_Å3": {"Zr": 12.8, "Au": 19.2, "Zn": 11.9}}, "structure": {"cell": {"a": 9.181, "b": 4.214, "c": 7.994, "beta": 115.13}, "sites": [["Zr", "2a", 0, 0, 0], ["Au", "4i", 0.2356, 0, 0.3755], ["Au", "4i", 0.2536, 0, 0.8713], ["Au", "4i", 0.4924, 0, 0.2576], ["Zn", "2c", 0, 0, 0.5]], "relaxed_in": "r²SCAN", "starting_structure": "a calculated one from the Alexandria database"}, "ground_state": {"method": "r²SCAN", "program": "our DFT code", "energy_above_hull_meV_per_atom": 45, "magnetic_order": "none"}, "run_times": {"this_property": ["Our DFT code, r²SCAN single point with Bader charges (8 atoms, 720 k-points): 17 s on 16 vCPUs (AMD EPYC)."]}}